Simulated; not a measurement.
{"formula": "Na3VSi4O11·H2O", "space_group": "P-1", "property": "orbital make-up of the electronic states", "method": {"name": "r²SCAN+U (U = 1 eV on V), with Löwdin's projections of the states", "program": "our DFT code", "known_error": "In our tests on eleven compounds of Cr to Ni, VASP's U, which acts on other orbitals than our DFT code's, gave the d states 1 to 9 points more of the valence edge, in one made the lowest empty state another band's, and moved the d states' centre up by up to 0.4 eV and the anion's p down by up to 0.6 in the five where those were compared, while another choice of orbitals often changes a share by 10 to 60% of itself."}, "notes": ["Our DFT code projects the states on free atoms' orbitals, made orthogonal by Löwdin's method, and our own script averages over energy, so counts and shares are approximate.", "A shell's centre is the mean energy of the middle 80% of its filled states, over all its element's atoms, and its marks are the means around their 10% and 90% points. Its count includes its share of the bonds, so a formally empty shell has one too.", "What a shell has below the lowest energy that is counted, as in the 2s bands of N, O and F, is left out, so its count can be short.", "Energies are from the valence-band top, and states are counted down to −12 eV. A shell may have gaps between its marks, so its centre is a mean and needn't be a level. Weight in a distant band can pull a mark far out, and the centre too.", "The U lowers the filled states of the shell that it acts on and raises the empty ones, so these figures depend on its size.", "The shares of the highest filled and the lowest empty state are means over any states that are degenerate with them. Those within 0.3 eV can differ, since a flatter band nearby can outweigh that state.", "The rest of the states lies in shells that aren't named, such as most elements' outer s, or in no orbital, as between the atoms. Most metals' empty p shells aren't projected on, so their neighbours' counts and shares take in part of that weight.", "The remaining notes are on the crystal's structure and ground state.", "In our tests on oxides, the gap in r²SCAN with a U missed measured ones by 0.5 eV on average, and was about as often too wide as too narrow.", "r²SCAN+U can choose the wrong magnetic order, or give one to a crystal that really has none."], "caution": "The crystal's structure or ground state is in some doubt; see the notes after the results.", "structure": {"cell": {"a": 7.501, "b": 8.684, "c": 9.051, "alpha": 62.6, "beta": 83.56, "gamma": 88.32}, "sites": [["Na", "2i", 0.1324, 0.6015, 0.1761], ["Na", "2i", 0.1584, 0.1477, 0.5769], ["Na", "2i", 0.354, 0.2613, 0.8735], ["V", "1a", 0, 0, 0], ["V", "1e", 0.5, 0.5, 0], ["H", "2i", 0.2979, 0.524, 0.4636], ["H", "2i", 0.3987, 0.436, 0.3617], ["Si", "2i", 0.1019, 0.2528, 0.1709], ["Si", "2i", 0.2364, 0.9085, 0.3049], ["Si", "2i", 0.2801, 0.7092, 0.6796], ["Si", "2i", 0.3854, 0.907, 0.8461], ["O", "2i", 0.0577, 0.2128, 0.0223], ["O", "2i", 0.0696, 0.6645, 0.761], ["O", "2i", 0.1023, 0.8378, 0.2253], ["O", "2i", 0.1391, 0.0654, 0.3381], ["O", "2i", 0.2332, 0.0326, 0.8629], ["O", "2i", 0.2694, 0.3816, 0.1213], ["O", "2i", 0.2815, 0.7503, 0.484], ["O", "2i", 0.2869, 0.431, 0.434], ["O", "2i", 0.346, 0.8886, 0.6779], ["O", "2i", 0.4084, 0.5518, 0.7693], ["O", "2i", 0.4001, 0.7178, 0.9991], ["O", "2i", 0.4256, 0.9846, 0.1894]], "relaxed_in": "r²SCAN+U (U = 1 eV on V)", "starting_structure": "a measured one from the Crystallography Open Database"}, "values": {"filled_shells": {"V 3d": {"electrons_per_atom": 3.1, "centre_eV": -2.16, "lower_mark_eV": -6.0, "upper_mark_eV": 0.0}, "H 1s": {"electrons_per_atom": 0.4, "centre_eV": -8.95, "lower_mark_eV": -9.5, "upper_mark_eV": -6.2}, "Si 3p": {"electrons_per_atom": 0.9, "centre_eV": -6.64, "lower_mark_eV": -9.2, "upper_mark_eV": -3.9}, "O 2p": {"electrons_per_atom": 5.2, "centre_eV": -4.82, "lower_mark_eV": -8.4, "upper_mark_eV": -2.7}}, "shares_within_0.3_eV_of_the_valence_band_top_percent": {"V 3d": 78, "O 2p": 18, "Si 3p": 1, "the rest": 2}, "shares_within_0.3_eV_of_the_conduction_band_bottom_percent": {"V 3d": 86, "O 2p": 11, "Si 3p": 1, "the rest": 2}, "shares_of_the_highest_filled_state_percent": {"V 3d": 78, "O 2p": 18, "Si 3p": 1, "the rest": 2}, "shares_of_the_lowest_empty_state_percent": {"V 3d": 86, "O 2p": 10, "Si 3p": 2, "the rest": 2}, "other_spins_edge_below_the_valence_band_top_eV": 2.24, "other_spins_edge_above_the_conduction_band_bottom_eV": 1.23, "top_and_bottom_have_opposite_spins": false}, "ground_state": {"method": "r²SCAN+U", "program": "our DFT code", "energy_above_hull_meV_per_atom": 4, "magnetic_order": "ferromagnetic", "kind_of_order_is_decided_in_this_method": false}, "notes_on_the_results": {"notes": ["The remaining notes are on the crystal's structure and ground state.", "The magnetic order is undecided, since the lowest states are too close to rank with confidence.", "The electrons with a U may settle in several states, and this is the lowest that a search found in this cell."]}, "run_times": {"this_property": ["Our DFT code, r²SCAN+U single point with density of states (44 atoms, 4×4×4 k-mesh, 448-point k-mesh for the density of states, spin-polarised): 11 min on 16 vCPUs (Intel Xeon)."]}}